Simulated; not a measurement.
{"formula": "HgSnAs2", "space_group": "I-42d", "property": "electron–phonon coupling and superconductivity", "method": {"name": "An attempt at harmonic phonons and their coupling to the electrons by linear response in r²SCAN, without spin–orbit coupling", "program": "dft", "known_error": "In our tests on 39 superconductors it gave 0.3 to 5.5 times the measured transition temperature, and typically 1.3 times, on 20 its λ was typically 1.5 times the value inferred from experiment, and a few metals that hardly superconduct, or don't, got transitions of up to 12 K."}, "notes": ["The run wasn't on the structure given, but on the one to which it relaxes again in r²SCAN without dispersion forces."], "caution": "The crystal's structure or ground state is in some doubt; see the notes after the results.", "structure": {"cell": {"a": 6.12, "c": 11.998}, "sites": [["Hg", "4a", 0, 0, 0], ["Sn", "4b", 0, 0, 0.5], ["As", "8d", 0.2527, 0.25, 0.125]], "relaxed_in": "r²SCAN+rVV10", "starting_structure": "a calculated one, made by putting other elements into a structure from the Materials Project or the Crystallography Open Database and relaxing it with the learned potential PET-OMat"}, "values": {"electron_phonon_coupling_lambda": null, "superconducting_temperature_K": null}, "ground_state": {"method": "r²SCAN+rVV10", "program": "dft", "energy_above_hull_meV_per_atom": 18, "magnetic_order": "none"}, "notes_on_the_results": {"notes": ["No value is given. On its mesh of k-points, and without spin–orbit coupling, r²SCAN gives it a gap of about 0.1 eV, so the linear response wasn't started. The crystal may be a semiconductor, or a semimetal whose small pockets that mesh misses.", "The remaining notes are on the crystal's structure and ground state.", "The ground state's bands, in r²SCAN+rVV10, touch or overlap only slightly, and that functional can close a real gap."]}, "run_times": {"this_property": ["r²SCAN single point, 3 runs (8 atoms): from 9 s (75 k-points) to 17 s (6×6×6 k-mesh) on 4 vCPUs (Intel Xeon), summing to 42 s.", "r²SCAN relaxation (8 atoms, 75 k-points, 4 steps): 14 s on 4 vCPUs (Intel Xeon).", "Together these used 3.7 vCPU-minutes."]}}